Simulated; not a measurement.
{"formula": "C8H20Cl4CuN2O4", "space_group": "P2_1/c", "property": "orbital make-up of the electronic states", "method": {"name": "r²SCAN+rVV10, with Löwdin's projections of the states", "program": "our DFT code", "known_error": "In our tests on 61 crystals, our DFT code and VASP agreed within 0.05 eV on a centre and 1 point on a share nine times in ten, but another choice of orbitals often changes a share by 10 to 60% of itself, and typically moves a centre by 0.1 eV, or by 0.3 for an early metal's d and 0.7 for a metal's p."}, "notes": ["Our DFT code projects the states on free atoms' orbitals, made orthogonal by Löwdin's method, and our own script averages over energy, so counts and shares are approximate.", "A shell's centre is the mean energy of the middle 80% of its filled states, over all its element's atoms, and its marks are the means around their 10% and 90% points. Its count includes its share of the bonds, so a formally empty shell has one too.", "Energies are from the valence-band top, and states are counted down to −12 eV. A shell may have gaps between its marks, so its centre is a mean and needn't be a level. Weight in a distant band can pull a mark far out, and the centre too.", "The shares of the highest filled and the lowest empty state are means over any states that are degenerate with them. Those within 0.3 eV can differ, since a flatter band nearby can outweigh that state.", "The rest of the states lies in shells that aren't named, such as most elements' outer s, or in no orbital, as between the atoms. Most metals' empty p shells aren't projected on, so their neighbours' counts and shares take in part of that weight.", "The remaining notes are on the crystal's structure and ground state.", "r²SCAN binds monovalent Cu in halides too weakly against divalent Cu and the metal, by 0.3 to 0.5 eV for each Cu atom in our tests against measurement. So it makes the real CuCl, CuBr and CuI unstable, and halides with less Cu too stable.", "Without a U, the gap in r²SCAN+rVV10 of a compound with moments on an open d shell can be several times too narrow.", "r²SCAN+rVV10 can choose the wrong magnetic order, or give one to a crystal that really has none."], "caution": "Some of these results are doubtful; see the notes after them.", "structure": {"cell": {"a": 14.91, "b": 7.002, "c": 7.5, "beta": 89.51}, "sites": [["N", "4e", 0.1417, 0.0232, 0.4774], ["H", "4e", 0.1078, 0.504, 0.8614], ["H", "4e", 0.1085, 0.5487, 0.0788], ["H", "4e", 0.1376, 0.1688, 0.502], ["H", "4e", 0.2363, 0.6914, 0.9372], ["H", "4e", 0.2648, 0.0341, 0.344], ["H", "4e", 0.2514, 0.5457, 0.2453], ["H", "4e", 0.2887, 0.1669, 0.6469], ["H", "4e", 0.3814, 0.7216, 0.0976], ["H", "4e", 0.4207, -0.0047, 0.5119], ["H", "4e", 0.4525, 0.0729, 0.0998], ["Cu", "2a", 0, 0, 0], ["C", "4e", 0.2368, 0.5376, 0.9611], ["C", "4e", 0.2871, 0.0118, 0.6295], ["C", "4e", 0.3818, 0.5669, 0.1221], ["C", "4e", 0.4328, 0.5361, 0.2907], ["O", "4e", 0.3992, 0.0365, 0.9248], ["O", "4e", 0.4837, 0.0975, 0.2174], ["Cl", "4e", 0.0198, 0.7107, 0.2686], ["Cl", "4e", 0.1528, 0.0288, 0.0286]], "relaxed_in": "r²SCAN+rVV10", "starting_structure": "a measured one from the Crystallography Open Database"}, "values": {"filled_shells": {"N 2p": {"electrons_per_atom": 3.9, "centre_eV": -8.07, "lower_mark_eV": -9.7, "upper_mark_eV": -4.9}, "H 1s": {"electrons_per_atom": 0.6, "centre_eV": -6.46, "lower_mark_eV": -10.5, "upper_mark_eV": -3.4}, "Cu 3d": {"electrons_per_atom": 9.4, "centre_eV": -2.16, "lower_mark_eV": -3.9, "upper_mark_eV": -0.8}, "C 2p": {"electrons_per_atom": 2.7, "centre_eV": -5.9, "lower_mark_eV": -9.2, "upper_mark_eV": -3.6}, "O 2p": {"electrons_per_atom": 4.6, "centre_eV": -5.24, "lower_mark_eV": -9.6, "upper_mark_eV": -2.3}, "Cl 3p": {"electrons_per_atom": 5.6, "centre_eV": -2.09, "lower_mark_eV": -4.0, "upper_mark_eV": -0.9}}, "shares_within_0.3_eV_of_the_valence_band_top_percent": {"Cl 3p": 69, "Cu 3d": 28, "the rest": 2}, "shares_within_0.3_eV_of_the_conduction_band_bottom_percent": {"Cu 3d": 52, "Cl 3p": 45, "the rest": 3}, "shares_of_the_highest_filled_state_percent": {"Cl 3p": 66, "Cu 3d": 32, "the rest": 1}, "shares_of_the_lowest_empty_state_percent": {"Cu 3d": 52, "Cl 3p": 44, "the rest": 3}, "other_spins_edge_below_the_valence_band_top_eV": 0.45, "other_spins_edge_above_the_conduction_band_bottom_eV": 2.51, "top_and_bottom_have_opposite_spins": true}, "ground_state": {"method": "r²SCAN+rVV10", "program": "our DFT code", "energy_above_hull_meV_per_atom": 95, "magnetic_order": "ferromagnetic", "kind_of_order_is_decided_in_this_method": false}, "notes_on_the_results": {"notes": ["What a shell has below the lowest energy that is counted, as in the 2s bands of N, O and F, is left out, so its count can be short. That limit may run through a band here, so the marks and centres of H 1s may depend on it.", "The remaining notes are on the crystal's structure and ground state.", "Its volume ends 5% smaller than in the measured structure from which it began. The calculation leaves out thermal and zero-point expansion.", "The magnetic order is undecided, since the lowest states are too close to rank with confidence."]}, "run_times": {"this_property": ["Our DFT code, r²SCAN+rVV10 single point with density of states (78 atoms, 48 k-points, 256-point k-mesh for the density of states, spin-polarised): 9.8 min on 16 vCPUs (Intel Xeon)."]}}